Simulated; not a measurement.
{"formula": "MgZnSe2", "space_group": "Pmn2_1", "property": "point defect", "of": {"defect": "Al on Mg's site"}, "method": {"name": "HSE06 supercell at one k-point, with the atoms held where r²SCAN+rVV10 left them after a search in PBEsol, and corrected for its size", "program": "VASP 6.6.1, with our DFT code for the band gap and the permittivities, and pydefect 0.10.1 for the correction", "known_error": "Twenty donors' levels were 0.13 eV from measured ones on average, but the eight deeper than 0.1 eV were 0.3 off and the worst 1.2."}, "notes": ["Charges from +1 to −1 were calculated, in a supercell of 48 atoms whose images lie 10.0 Å apart. There, at one mean-value k-point, away from Γ, VASP relaxed twelve defect structures with PBEsol, and then, with r²SCAN+rVV10, the best at each charge that the defect held. A relaxation stops, often at its first step in the second functional, once it is predicted to gain under 4 meV more in the first or 8 meV in the second, and that gain is counted. One that runs out of steps may have up to 50 meV left. The size correction (after Kumagai and Oba) uses a static permittivity of 7.8 to 8.0 by axis.", "Only the nearest neighbours are listed, so longer bonds may be left out.", "The remaining notes are on the crystal's structure and ground state.", "The gap in r²SCAN+rVV10 is typically 20 to 30% too narrow, by our tests."], "caution": "Some of these results are doubtful; see the notes after them.", "values": {"host_band_gap_eV": 2.98, "stable_charges": [1, 0], "transition_levels": [{"charges": "+1/0", "above_valence_band_eV": 2.94, "below_conduction_band_eV": 0.04, "kind": "shallow donor"}]}, "structure": {"cell": {"a": 4.08, "b": 8.203, "c": 5.783}, "sites": [["Mg", "2a", 0, 0.1315, 0], ["Zn", "2a", 0, 0.6188, 0.004], ["Se", "2a", 0, 0.3832, 0.264], ["Se", "2a", 0, 0.8679, 0.2374]], "relaxed_in": "r²SCAN+rVV10", "starting_structure": "a calculated one from the Alexandria database"}, "ground_state": {"method": "r²SCAN+rVV10", "program": "our DFT code", "energy_above_hull_meV_per_atom": 25, "magnetic_order": "none"}, "notes_on_the_results": {"notes": ["VASP then ran HSE06 on two of the defect's structures and on the perfect cell, with the atoms held. Those are the states that were stable in r²SCAN or might become so, and the hybrid hasn't tested any other charge. The valence-band top is the perfect cell's highest level, moved by r²SCAN's step from its k-point to the true top, and the gap of 3.0 eV is HSE06's by our DFT code.", "As the Fermi level rises through the gap, the defect's charge goes from +1 to 0. (+1/0) is shallow: no deeper state of its electron was found, and a hydrogen-like model with a calculated band mass of 0.18 free-electron masses binds it by roughly 0.039 eV. No negative state was found to be stable in the gap.", "Counting from the valence-band top, the study from r²SCAN+rVV10's energies, in the same gap, has (+1/0) shallow, about 0.039 eV from the conduction-band bottom by a hydrogen-like model.", "At a charge of +1, it has 4 Se at 2.41 to 2.43 Å, where Mg had 4 Se at 2.55 Å.", "A shallow level's depth isn't the hybrid's own, since the model takes its mass and permittivity from the study in r²SCAN. HSE06 often makes so wide a gap too narrow, by a few tenths of an eV or, in the widest, by over 2 eV, so levels may lie further from one edge or both than is given, and one just inside the true gap may be missed.", "Another form of this crystal is 1 meV per atom lower, so this one may be unstable to a distortion that this supercell can't hold."]}, "run_times": {"this_property": ["Our DFT code, r²SCAN single point, 2 runs (8 atoms): 10 s (48 k-points) and 13 s (210 k-points) on 4 vCPUs.", "Our DFT code, r²SCAN single point with band energies, 3 runs (8 atoms): from 6 s (48 k-points, bands at 4 k-points) to 13 s (48 k-points, bands at 87 k-points) on 4 vCPUs (AMD EPYC), summing to 26 s.", "Our DFT code, HSE06 single point (8 atoms, 64 k-points): 44 s on 16 vCPUs (Intel Xeon).", "Our DFT code, r²SCAN DFPT Γ-point phonons, permittivity and Born charges with their ground state (8 atoms, 80 k-points, 350-point k-mesh for the density and further k-points of its own for the field's response): 2.2 min on 4 vCPUs (AMD EPYC 9R45).", "pydefect, finite-size charge corrections, 15 runs: 2 to 3 s each on 4 vCPUs, summing to 37 s.", "Its runs, timed or not, include those on the perfect crystal, and the semilocal search for the defect's structures."]}}